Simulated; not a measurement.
{"formula": "RbTlO2", "space_group": "R-3m", "property": "relaxed structure and formation energy", "method": {"name": "r²SCAN", "program": "our DFT code", "known_error": "On oxides and halides in our tests, it missed measured formation enthalpies by 0.07 eV per atom and volumes by 1% on average. Its competing phases and elements may have used any of our builds. Put on one zero, their energies agreed within 0.13 meV per atom in nine of ten, but about one magnetic run in fifty ended in another state."}, "notes": ["A learned potential took the relaxation's first steps, and DFT finished it. No distortion of lower symmetry was looked for, except any that an order of spins or orbitals brings, so the crystal may be unstable against one.", "The values with spin–orbit coupling rest on a further run, with no atom moved. All the others leave it out. In our tests on six compounds, our DFT code and VASP differed by 0.01 eV per atom on average in the coupling's effect on the formation energy.", "The hull is built from a list of measured and predicted phases of these elements, in the same method. Most of those were relaxed by a learned potential and then loosely by DFT, which in a few left the potential's cell as it was.", "Without spin–orbit coupling, which lowers free atoms of Tl, Pb, Bi and Po, the cohesive energy is too high.", "The formation energy is relative to bcc Rb, hcp Tl and O₂ molecules.", "Our list of phases has no other structure of this formula, so none was compared.", "The gap in r²SCAN is typically 20 to 30% too narrow, by our tests."], "structure": {"cell": {"a": 3.484, "c": 19.192}, "sites": [["Rb", "3a", 0, 0, 0], ["Tl", "3b", 0, 0, 0.5], ["O", "6c", 0, 0, 0.2281]], "relaxed_in": "r²SCAN", "before_relaxation": {"source": "a calculated one from the Materials Project", "space_group": "R-3m", "cell": {"a": 3.488, "c": 19.204}, "sites": [["Rb", "3a", 0, 0, 0], ["Tl", "3b", 0, 0, 0.5], ["O", "6c", 0, 0, 0.2282]]}}, "values": {"formation_energy_eV_per_atom": -1.12, "energy_above_hull_meV_per_atom": 0, "cohesive_energy_eV_per_atom": 3.25, "band_gap_eV": 1.29, "gap_is_direct": false, "least_direct_gap_eV": 1.41, "density_g_per_cm3": 7.94, "volume_Å3_per_atom": 16.82, "magnetic_order": "none", "formation_energy_with_spin_orbit_eV_per_atom": -1.096, "band_gap_with_spin_orbit_eV": 1.27, "least_direct_gap_with_spin_orbit_eV": 1.36, "dimensions_of_bonding": 3, "is_polar": false, "nearest_neighbours_Å": {"Tl–O": 2.33, "Rb–O": 2.85}, "neighbours": {"Rb": "6 O at 2.85 Å [RbO₆ octahedron, angles 75 to 105°]", "Tl": "6 O at 2.33 Å [TlO₆ octahedron, angles 83 to 97°]", "O": "3 Tl at 2.33 Å and 3 Rb at 2.85 Å"}, "shortest_distances_of_other_pairs_Å": {"Rb–Rb": 3.48, "Tl–Tl": 3.48, "Rb–Tl": 3.78}, "lowest_mixture_of_other_formulas": [{"formula": "Rb2Tl4O7", "space_group": "P-31m", "share_of_atoms": 0.65, "formation_energy_eV_per_atom": -0.974, "structure_is_by_analogy": true}, {"formula": "Rb3TlO3", "space_group": "P2_1/c", "share_of_atoms": 0.35, "formation_energy_eV_per_atom": -1.206, "structure_is_from": "the Materials Project"}], "energy_above_that_mixture_meV_per_atom": -65}, "notes_on_the_results": {"notes": ["Through its 6 O, Tl shares edges with 6 Tl. That count leaves out Rb.", "The relaxed crystal is itself among the listed phases, one from the Materials Project, and the Materials Project or the COD lists a sample in its space group.", "No moments survive from a start with parallel spins.", "The band gap is indirect, from the zone-boundary point k = (0.5, 0, 0.5) to Γ. The least direct gap lies at Γ. Here k is in the reciprocal axes of the conventional cell."]}, "run_times": {"relaxation_and_ground_state": ["Our DFT code, r²SCAN single point, 3 runs (4 atoms): from 2 s (100 k-points) to 5 s (196 k-points, spin-polarised) on 4 vCPUs (Intel Xeon 6975P-C), summing to 11 s.", "Our DFT code, r²SCAN relaxation (4 atoms, 196 k-points, 4 steps): 4 s on 4 vCPUs (AMD EPYC 9R45).", "Our DFT code, r²SCAN single point with band energies, 2 runs (4 atoms, 196 k-points): 5 s (bands at 99 k-points) and 6 s (bands at 11 k-points) on 4 vCPUs (Intel Xeon).", "Our DFT code, r²SCAN+SOC single point with band energies (4 atoms, 100 k-points, bands at 9 k-points): 11 s on 4 vCPUs (AMD EPYC 7R13).", "Together these used 2.5 vCPU-minutes."]}}